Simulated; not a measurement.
{"formula": "K3Pm3NpS8", "space_group": "R-3m", "property": "relaxed structure and formation energy", "method": {"name": "r²SCAN+rVV10", "program": "our DFT code", "known_error": "On compounds of Pa to Cm in our tests, with or without rVV10, it missed over 50 measured formation enthalpies by 0.07 to 0.08 eV per atom and 147 volumes by 2.2% on average."}, "notes": ["A learned potential took the relaxation's first steps, and DFT finished it. No distortion of lower symmetry was looked for, except any that an order of spins or orbitals brings, so the crystal may be unstable against one.", "The values with spin–orbit coupling rest on a further run, with no atom moved and the spins started along c. All the others leave it out. With Pa to Cm we haven't tested the coupling's effect on the formation energy against measurement, and it can differ much between functionals and between programs.", "The hull is built from a list of measured and predicted phases of these elements, in the same method. Most of those were relaxed by a learned potential and then loosely by DFT, which in a few left the potential's cell as it was.", "The density takes Pm's mass number as 145.", "A label such as S1 counts that element's sites, in the structure's order.", "The formation energy is relative to bcc K, double hcp Pm, α-Np and orthorhombic S₈.", "Our list of phases has no other structure of this formula, so none was compared.", "Pm is calculated as trivalent, with its 4f electrons held in the core, so their moment and levels are left out. Its PAW file is pslibrary's, regenerated with an added f projector that was set by agreement with VASP.", "Holding 4f in the core leaves false steps in formation energy from one lanthanide to the next. The energy above the hull mostly cancels these steps. A frozen 4f shell overstates the lanthanides' contraction. In our r²SCAN tests against measured cells, insulators' volumes were typically 2% too large with Pr or Nd and 1 to 2% too small with Dy to Tm, against 0.5% too large with Y, La or Lu.", "A partly filled 5f shell has several states in r²SCAN, and a calculation can end in one that is up to 0.1 eV per atom above the lowest, with another gap and another ranking of the magnetic orders.", "The moments on neptunium are the spins alone, without the orbital moment, which opposes the spin and is usually as large or larger. The real moments on neptunium, and their order, may be quite different, or they may vanish.", "In our tests on compounds of Th, Pa and U, spin–orbit coupling's change in the formation energy was up to 0.08 eV per atom more positive in VASP than in our DFT code.", "Its values with spin–orbit coupling are our DFT code's without it, plus the changes that VASP finds in r²SCAN, since our DFT code can't add it with our PAW files that hold 4f electrons in the core.", "r²SCAN+rVV10 can choose the wrong magnetic order, or give one to a crystal that really has none."], "values": {"formation_energy_eV_per_atom": -2.073, "energy_above_hull_meV_per_atom": 31, "band_gap_eV": 1.1, "gap_is_direct": true, "least_direct_gap_eV": 1.1, "density_g_per_cm3": 4.05, "volume_Å3_per_atom": 28.57, "magnetic_order_without_4f_moments": "antiferromagnetic", "kind_of_order_is_decided_in_this_method": true, "net_moment_without_4f_moments_μB_per_formula_unit": 0.0, "formation_energy_with_spin_orbit_eV_per_atom": -2.073, "band_gap_with_spin_orbit_eV": 1.27, "dimensions_of_bonding": 3, "is_polar": false, "nearest_neighbours_Å": {"Np–S": 2.72, "Pm–S": 2.82, "K–S": 3.2}, "neighbours": {"K": "6 S at 3.20 Å [KS₆ octahedron, angles 76 to 104°]", "Pm": "6 S (2 at 2.82 and 4 at 2.83 Å) [PmS₆ octahedron, angles 83 to 97°]", "Np": "6 S at 2.72 Å [NpS₆ octahedron]", "S1": "3 Pm at 2.82 Å and 3 K at 3.20 Å", "S2": "1 Np at 2.72 Å, 2 Pm at 2.83 Å and 2 K at 3.20 Å"}, "lowest_mixture_of_other_formulas": [{"formula": "KPmS2", "space_group": "R-3m", "share_of_atoms": 0.767, "formation_energy_eV_per_atom": -2.164, "structure_is_by_analogy": true}, {"formula": "Np3S5", "space_group": "Pnma", "share_of_atoms": 0.133, "formation_energy_eV_per_atom": -2.07, "structure_is_from": "the Materials Project"}, {"formula": "KNp2S6", "space_group": "Immm", "share_of_atoms": 0.075, "formation_energy_eV_per_atom": -1.556, "structure_is_by_analogy": true}, {"formula": "PmS2", "space_group": "P2_1/c", "share_of_atoms": 0.025, "formation_energy_eV_per_atom": -2.071, "structure_is_from": "the Materials Project"}], "energy_above_that_mixture_meV_per_atom": 31}, "structure": {"cell": {"a": 8.195, "c": 22.11}, "sites": [["K", "9d", 0.5, 0, 0.5], ["Pm", "9e", 0.5, 0, 0], ["Np", "3a", 0, 0, 0], ["S", "6c", 0, 0, 0.2639], ["S", "18h", 0.1603, 0.8397, 0.0672]], "relaxed_in": "r²SCAN+rVV10", "before_relaxation": {"source": "a calculated one from the Alexandria database", "space_group": "R-3m", "cell": {"a": 8.258, "c": 22.428}, "sites": [["K", "9d", 0.5, 0, 0.5], ["Pm", "9e", 0.5, 0, 0], ["Np", "3a", 0, 0, 0], ["S", "6c", 0, 0, 0.2649], ["S", "18h", 0.1601, 0.8399, 0.0654]]}}, "notes_on_the_results": {"notes": ["Through its 6 S, Pm shares edges with 4 Pm and 2 Np. Through its 6 S, Np shares edges with 6 Pm. That count leaves out K.", "Promethium and neptunium have no stable isotopes, so this crystal is radioactive.", "The spins lie 8.2 Å or more apart and hardly couple, so they would be paramagnetic at all but the lowest temperatures.", "Its gap is called direct or indirect in the zone of the magnetic cell, which is twice as large as the crystal's primitive cell and folds its bands. r²SCAN puts the filled 5f levels of neptunium too high and the empty ones too low, so the real gap may be much wider than r²SCAN's.", "In VASP's r²SCAN, the gap with spin–orbit coupling is 1.30 eV, against 1.13 eV without it. Its band edges weren't searched for again with spin–orbit coupling, so its gap with that may be too wide."]}, "run_times": {"relaxation_and_ground_state": ["The learned potential PET-OMat, first guess at the structure, which DFT may not use (15 atoms): 7 s on 4 vCPUs (AMD EPYC).", "Our DFT code, r²SCAN+rVV10 single point, 4 runs (15 atoms): from 23 s (16 k-points, light settings) to 1.8 min (25 k-points, spin-polarised) on 4 vCPUs (Intel Xeon), summing to 4.5 min.", "Our DFT code, r²SCAN+rVV10 single point, 6 runs (spin-polarised): from 28 s (30 atoms, 8 k-points, light settings) to 2.8 min (30 atoms, 64 k-points) on 16 vCPUs (Intel Xeon), summing to 5.8 min.", "Our DFT code, r²SCAN+rVV10 relaxation (15 atoms, 25 k-points, spin-polarised, 6 steps): 1.8 min on 16 vCPUs (Intel Xeon).", "Our DFT code, r²SCAN+rVV10 single point with band energies, 3 runs (30 atoms, 64 k-points, spin-polarised): from 3.1 min (bands at 45 k-points) to 3.1 min (bands at 48 k-points) on 16 vCPUs (Intel Xeon), summing to 9.3 min."]}}